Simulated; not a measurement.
{"formula": "WMoB2", "space_group": "Pmc2_1", "property": "optical response and colour of a metal", "method": {"name": "r²SCAN", "program": "dft", "known_error": "In our tests on 21 metals, its reflectance near 633 nm missed the measured one by 4 percentage points in the median, but by 19 to 28 in copper, TiN and AuAl₂, and in an earlier test by 38 in VN."}, "notes": ["The spectrum is that of independent particles, without local fields or spin–orbit coupling. The free electrons' damping isn't calculated, but taken as 0.1 eV. The transitions between bands are smeared by 0.1 eV, and their lifetimes, which would smooth peaks and dips, are left out.", "A reflectance is a flat surface's at normal incidence, and the colour is that of its mirror reflection in daylight. They and ε are means over polarisations. The film is free-standing and has that mean ε, and the sunlight is AM1.5G. The sphere is far smaller than the wavelength, and a value for a range is a mean over photon energy.", "The lowest plasmon is taken as the first energy at which ε₁ rises through zero with an ε₂ under 2, or under 5 if that zero is sharp."], "structure": {"cell": {"a": 3.071, "b": 4.514, "c": 5.976}, "sites": [["W", "2a", 0, 0.1359, 0], ["Mo", "2b", 0.5, 0.3614, 0.3578], ["B", "2a", 0, 0.3514, 0.6462], ["B", "2b", 0.5, 0.1493, 0.7129]], "relaxed_in": "r²SCAN", "starting_structure": "a calculated one from the Alexandria database"}, "values": {"unscreened_plasma_energy_of_free_electrons_eV": 6.16, "least_unscreened_plasma_energy_over_polarisations_eV": 4.97, "polarisation_of_plasmon_and_onset": "along a", "lowest_plasmon_eV": null, "interband_onset_eV": null, "reflectance_percent": {"450 nm": 55, "550 nm": 60, "633 nm": 64, "650 nm": 64}, "permittivity_at_633_nm": {"ε1": -8.3, "ε2": 24}, "interband_ε2": {"0.5 eV": 95, "0.75 eV": 68, "1 eV": 48, "1.25 eV": 32, "1.5 eV": 28, "2 eV": 23, "3 eV": 14, "5 eV": 13}, "plasmonic_quality_−ε1/ε2_at_633_nm": 0.34, "colour_CIELAB": {"L*": 82, "a*": 1, "b*": 5, "C*": 5}, "sunlight_absorbed_by_an_opaque_piece_percent": 33, "daylight_through_a_10_nm_film_percent": 21, "width_of_hyperbolic_range_eV": 0.0, "absorption_of_a_small_sphere_in_water_um2_per_um3": {"400 to 700 nm": 15, "700 to 1350 nm": 3.5}, "mean_interband_ε2_from_800_to_2500_nm": 51}, "ground_state": {"method": "r²SCAN", "program": "dft", "energy_above_hull_meV_per_atom": 37, "magnetic_order": "none"}, "notes_on_the_results": {"notes": ["The free electrons' plasma energy is 6.16 eV (6.8 along a, 6.6 along b and 5.0 along c). The plasmon is given for light polarised along a, where the crystal conducts best. That polarisation's ε₁ first rises through zero at 3.22 eV, but with an ε₂ of 8.2 that is too damped to count as a plasmon. That polarisation has no plasmon up to 24 eV.", "For light polarised along a, the ε₂ of the transitions between bands is already over 1 at 0.3 eV, the lowest energy that is looked at, so no onset is given.", "At 633 nm, depending on the polarisation, it reflects 60% along a, 65% along b and 65% along c, a contrast of 5 points.", "The absorption of a small sphere of it in water has no strong, clear peak between 0.5 and 5 eV, but rises to 33 μm² per μm³ by 5 eV. The sphere's plasmon needs ε₁ near −3.5 and a small ε₂.", "From 5.24 eV to 6.39 eV, ε₁ is negative for one polarisation and positive for another, and that is the widest of several such stretches. But to count as hyperbolic it has to be larger in size than ε₂ in both, and no such range is 0.05 eV wide. Within that stretch it comes nearest at 5.68 eV, where ε is 1.9 + 12i along a, 0.40 + 14i along b and −1.6 + 13i along c.", "The remaining notes are on the crystal's structure and ground state.", "The crystal lies 37 meV per atom above another structure of this formula, one from OQMD in space group I4_1md."]}, "run_times": {"this_property": ["r²SCAN single point with independent-particle optics (8 atoms, 700 k-points, 350-point k-mesh for the optics, 86 bands, k·p interpolation between the k-points): 2.1 min on 4 vCPUs (Intel Xeon)."]}}